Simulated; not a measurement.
{"formula": "PdBiAs2", "space_group": "C2/m", "property": "plasma frequency and Fermi velocity", "method": {"name": "r²SCAN", "program": "The DFT code and BoltzTraP2 26.3.1", "known_error": "In our tests on 28 metals, its plasma frequencies missed the measured ones by 13% in the median and were mostly too high, most of all in the magnets Fe and FeSn, at 1.7 and 2.6 times the measured."}, "notes": ["BoltzTraP2 interpolated the bands from 706 irreducible k-points. The sums over the Fermi surface are at 300 K, without spin–orbit coupling. The plasma frequency is Drude's, unscreened. All electrons are taken to have one mean free path λ, which isn't calculated. Correlations that make electrons heavier are left out."], "values": {"plasma_frequency_eV": 5.97, "rms_fermi_velocity_1e5_m_per_s": 9.76, "resistivity_times_mean_free_path_1e-16_ohm_m2": 14.2, "lowest_plasma_frequency_eV": 4.78, "highest_plasma_frequency_eV": 6.55, "resistivity_times_mean_free_path_along_best_axis_1e-16_ohm_m2": 12.0, "resistivity_times_mean_free_path_along_worst_axis_1e-16_ohm_m2": 20.0}, "structure": {"cell": {"a": 11.489, "b": 3.66, "c": 4.458, "beta": 108.71}, "sites": [["Pd", "2a", 0, 0, 0], ["Bi", "2d", 0, 0.5, 0.5], ["As", "4i", 0.2286, 0, 0.1606]], "relaxed_in": "r²SCAN", "starting_structure": "a calculated one from the Alexandria database"}, "ground_state": {"method": "r²SCAN", "program": "dft", "energy_above_hull_meV_per_atom": 102, "magnetic_order": "none"}, "notes_on_the_results": {"notes": ["The plasma frequency is 6.55 eV at 4° from c, 6.42 along b and 4.78 at 4° from the normal to the bc plane, with a root mean square of 5.97. On their own k-mesh, these sums have 0.32 states per eV and atom at the Fermi level.", "The resistivity times λ is 12.0 × 10⁻¹⁶ Ω m² at 2° from c, 12.8 along b and 20.0 at 2° from the normal to the bc plane, with a harmonic mean of 14.2."]}, "run_times": {"this_property": ["r²SCAN single point with band energies, 2 runs (4 atoms, 540 k-points): 14 s (bands at 264 k-points) and 16 s (bands at 320 k-points) on 4 vCPUs.", "r²SCAN single point with band energies (4 atoms, 540 k-points, bands at 706 k-points): 9 s on 16 vCPUs (AMD EPYC).", "BoltzTraP2, band interpolation and Boltzmann transport, 2 runs (4 atoms, 3 bands): 6 s (264 irreducible k-points) and 9 s (706 irreducible k-points) on 4 vCPUs (AMD EPYC).", "Together these used 5.4 vCPU-minutes."]}}